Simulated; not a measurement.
{"formula": "Y2ZnS4", "space_group": "Fd-3m", "property": "electronic permittivity and Born charges", "method": {"name": "HSE06 perturbation theory, with the ions held, on the structure from r²SCAN", "program": "dft", "known_error": "In our tests of HSE06 on 19 crystals without moments, the electronic permittivity was typically 2% from the measured one, and at worst 35% too low."}, "notes": ["The indices and the reflectance, at normal incidence, hold well below the gap and above the vibrations, and the polarisability is by Clausius and Mossotti's relation.", "Tensors have x along a and y in the plane of a and b, and a Born tensor is that of the atom at its site's listed position, with a row for each direction of the field.", "The structure's stability wasn't tested in HSE06.", "The remaining notes are on the crystal's structure and ground state.", "A real form can lie above another if it is made at high pressure or temperature. DFT can also misrank two forms, as r²SCAN puts rutile above anatase, and hcp Co above bcc."], "caution": "Some of these results are doubtful; see the notes after them.", "structure": {"origin_choice": 2, "cell": {"a": 10.974}, "sites": [["Y", "16c", 0, 0, 0], ["Zn", "8b", 0.375, 0.375, 0.375], ["S", "32e", 0.2489, 0.2489, 0.2489]], "relaxed_in": "r²SCAN", "starting_structure": "a calculated one from the Materials Project"}, "values": {"electronic_permittivity": 5.46, "refractive_index": 2.34, "principal_refractive_indices": [2.337, 2.337, 2.337], "birefringence": 0.0, "reflectance_below_the_gap": 0.161, "electronic_polarisability_Å3_per_formula_unit": 23.6, "electronic_permittivity_tensor": [[5.46, 0, 0], [0, 5.46, 0], [0, 0, 5.46]], "born_charges_e": [{"site": "Y", "mean": 3.59, "tensor": [[3.59, 0.28, 0.28], [0.28, 3.59, 0.28], [0.28, 0.28, 3.59]]}, {"site": "Zn", "mean": 2.69}, {"site": "S", "mean": -2.47, "tensor": [[-2.47, -0.3, -0.3], [-0.3, -2.47, -0.3], [-0.3, -0.3, -2.47]]}]}, "ground_state": {"method": "r²SCAN", "program": "dft", "energy_above_hull_meV_per_atom": 59, "magnetic_order": "none"}, "notes_on_the_results": {"notes": ["Where the gap without exact exchange is narrow or closed, as it is here, HSE06's electronic permittivity can be far off.", "The remaining notes are on the crystal's structure and ground state.", "Another structure of this formula, one from the Materials Project in space group Pnma, lies 42 meV per atom below the crystal.", "At its size, the gap in r²SCAN is typically 20 to 40% too narrow, by our tests, and can be under half the real one."]}, "run_times": {"this_property": ["HSE06 single point (14 atoms, 3×3×3 k-mesh): 16 s on 16 vCPUs (AMD EPYC).", "HSE06 DFPT permittivity and Born charges with their ground state (14 atoms, 3×3×3 k-mesh, 4×4×4 k-mesh for the field's response in a reduced basis, 8×8×8 k-mesh for the sum of the electric susceptibility, 2×2×2 k-mesh for the exact exchange in that response): 6.0 min on 32 vCPUs (AMD EPYC).", "Together these used 3.3 vCPU-hours."]}}